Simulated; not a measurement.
{"formula": "K2NaUBr6", "space_group": "P2_1/c", "property": "relaxed structure and formation energy", "method": {"name": "r²SCAN+U (U = 1 eV on uranium)", "program": "dft", "known_error": "On oxides and halides of Ce and uranium in our tests, it missed measured formation enthalpies by 0.04 eV per atom on average."}, "notes": ["A learned potential took the relaxation's first steps, and DFT finished it. No distortion of lower symmetry was looked for, except any that an order of spins or orbitals brings, so the crystal may be unstable against one.", "The values with spin–orbit coupling rest on a further run, with no atom moved and the spins started along c. All the others leave it out.", "The hull is built from a list of measured and predicted phases of these elements, in the same method. Most of those were relaxed by a learned potential and then loosely by DFT, which in a few left the potential's cell as it was.", "The energies of the metals with a U, and of O₂, F₂ and Cl₂, each have a shift that is fitted to measured formation enthalpies.", "A label such as Br1 counts that element's sites, in the structure's order.", "The formation energy is relative to bcc K, bcc Na, uranium's fitted energy and solid Br₂.", "Our list of phases has no other structure of this formula, so none was compared.", "The moments on uranium are the spins alone, without the orbital moment, which opposes the spin and is usually as large or larger. The real moments on uranium, and their order, may be quite different, or they may vanish.", "Uranium has no stable isotope, so this crystal is radioactive.", "The formation energy isn't corrected for spin–orbit coupling.", "In our tests on UO₂, CeO₂ and CeF₃, the gap in r²SCAN+U was about 1 to 3 eV too narrow (against the measured gaps in Chen and Kaltsoyannis, J. Phys. Chem. C 126, 11426, 2022; Lukens et al., Chemical Science, 2023; and Itoh et al., Journal of Luminescence, 2009).", "With spin–orbit coupling a gap in r²SCAN+U is usually too narrow, so it needn't be nearer the real one than the gap without.", "r²SCAN+U can choose the wrong magnetic order, or give one to a crystal that really has none."], "caution": "Some of these results are doubtful; see the notes after them.", "structure": {"cell": {"a": 7.638, "b": 8.176, "c": 13.329, "beta": 123.71}, "sites": [["K", "4e", 0.214, 0.084, 0.7457], ["Na", "2a", 0, 0, 0], ["U", "2d", 0.5, 0, 0.5], ["Br", "4e", 0.132, 0.1915, 0.4422], ["Br", "4e", 0.2543, 0.6984, 0.439], ["Br", "4e", 0.3701, 0.0372, 0.2499]], "relaxed_in": "r²SCAN+U (U = 1 eV on uranium)", "before_relaxation": {"source": "a calculated one from the Alexandria database", "space_group": "P2_1/c", "cell": {"a": 7.766, "b": 8.222, "c": 13.562, "beta": 124.16}, "sites": [["K", "4e", 0.2186, 0.0782, 0.7465], ["Na", "2a", 0, 0, 0], ["U", "2d", 0.5, 0, 0.5], ["Br", "4e", 0.1398, 0.1929, 0.4428], ["Br", "4e", 0.2535, 0.7032, 0.4398], ["Br", "4e", 0.369, 0.037, 0.2533]]}}, "values": {"formation_energy_eV_per_atom": -1.897, "energy_above_hull_meV_per_atom": 21, "band_gap_eV": 2.63, "gap_is_direct": true, "least_direct_gap_eV": 2.63, "density_g_per_cm3": 3.93, "volume_Å3_per_atom": 34.62, "magnetic_order": "ferromagnetic", "kind_of_order_is_decided_in_this_method": false, "net_moment_μB_per_formula_unit": 3.0, "band_gap_with_spin_orbit_eV": 2.43, "dimensions_of_bonding": 3, "is_polar": false, "nearest_neighbours_Å": {"U–Br": 2.92, "Na–Br": 2.95, "K–Br": 3.3}, "neighbours": {"K": "8 Br at 3.30 to 4.01 Å [1 more Br at 4.60 Å]", "Na": "6 Br (2 at 2.95 and 4 at 2.97 Å) [NaBr₆ octahedron]", "U": "6 Br (4 at 2.92 and 2 at 2.93 Å) [UBr₆ octahedron]", "Br1": "1 U at 2.92 Å, 1 Na at 2.97 Å and 3 K (1 at 3.31, 1 at 3.53 and 1 at 3.84 Å)", "Br2": "1 U at 2.93 Å, 1 Na at 2.97 Å and 3 K (1 at 3.34, 1 at 3.50 and 1 at 4.01 Å)", "Br3": "1 U at 2.92 Å, 1 Na at 2.95 Å and 2 K at 3.30 and 3.31 Å"}, "lowest_mixture_of_other_formulas": [{"formula": "K2UBr5", "space_group": "Pnma", "share_of_atoms": 0.8, "formation_energy_eV_per_atom": -1.945, "structure_is_from": "the Materials Project"}, {"formula": "NaBr", "space_group": "Fm-3m", "share_of_atoms": 0.2, "formation_energy_eV_per_atom": -1.807, "structure_is_from": "the Materials Project"}], "energy_above_that_mixture_meV_per_atom": 21}, "notes_on_the_results": {"notes": ["Through its 6 Br, Na shares corners with 6 U. Through its 6 Br, U shares corners with 6 Na. That count leaves out K.", "The magnetic order is undecided, since the lowest states are too close to rank with confidence. The spins lie 7.6 Å or more apart and hardly couple, so they would be paramagnetic at all but the lowest temperatures.", "Occupations of the f shells' natural orbitals, out of 1 for each spin, with U = 1 eV on uranium: U, majority 1.00 × 3, 0.04 × 3, 0.00 and minority 0.04, 0.03 × 2, 0.01 × 3, 0.00. These 5f orbitals are found without spin–orbit coupling, which would mix them, so the real states are combinations of them.", "The electrons with a U may settle in several states, and this is the lowest that a search found in this cell.", "The band gap is direct, at the zone-boundary point k = (0.5, 0, 0). Both edges of the gap belong to the majority spin. Here k is in the reciprocal axes of the conventional cell."]}, "run_times": {"relaxation_and_ground_state": ["The learned potential PET-OMat, first guess at the structure, which DFT may not use (20 atoms): 7 s on 4 vCPUs (AMD EPYC).", "r²SCAN+U single point, 14 runs: from 22 s (20 atoms, 18 k-points, spin-polarised, light settings) to 8.4 min (40 atoms, 36 k-points, spin-polarised) on 16 vCPUs (Intel Xeon), summing to 23 min.", "r²SCAN+U single point, 4 runs (20 atoms, light settings): from 44 s (8 k-points, spin-polarised) to 56 s (16 k-points, spin-polarised) on 4 vCPUs (Intel Xeon), summing to 3.3 min.", "r²SCAN+U search for the lowest filling of the orbitals, 2 runs (20 atoms, 4 k-points, spin-polarised, light settings): 71 s to 2.3 min each on 4 vCPUs (Intel Xeon).", "r²SCAN+U relaxation (20 atoms, 18 k-points, spin-polarised, 6 steps): 2.5 min on 16 vCPUs (Intel Xeon).", "r²SCAN+U single point with band energies, 3 runs (20 atoms, spin-polarised): from 36 s (12 k-points, bands at 16 k-points) to 4.1 min (72 k-points, bands at 69 k-points) on 16 vCPUs (Intel Xeon), summing to 6.4 min.", "r²SCAN+U+SOC single point with band energies, 2 runs (20 atoms, 12 k-points): 5.0 min (bands at 16 k-points) and 21 min (with a search for the band edges over many further k-points) on 16 vCPUs (Intel Xeon).", "Together these used 16 vCPU-hours."]}}